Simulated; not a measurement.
{"formula": "Hf6CoPt2", "space_group": "Amm2", "property": "orbital make-up of the electronic states", "method": {"name": "r²SCAN, with Löwdin's projections of the states", "program": "our DFT code", "known_error": "In our tests on 61 crystals, our DFT code and VASP agreed within 0.05 eV on a centre and 1 point on a share nine times in ten, but another choice of orbitals often changes a share by 10 to 60% of itself, and typically moves a centre by 0.1 eV, or by 0.3 for an early metal's d and 0.7 for a metal's p."}, "notes": ["Our DFT code projects the states on free atoms' orbitals, made orthogonal by Löwdin's method, and our own script averages over energy, so counts and shares are approximate.", "A shell's centre is the mean energy of the middle 80% of its filled states, over all its element's atoms, and its marks are the means around their 10% and 90% points. Its count includes its share of the bonds, so a formally empty shell has one too.", "Energies are from the Fermi level, and states are counted down to −12 eV, or −17 for Hf 5d. A shell may have gaps between its marks, so its centre is a mean and needn't be a level. Weight in a distant band can pull a mark far out, and the centre too.", "Densities of states are of both spins, and are converged to about 5%, except beside narrow peaks and in dips. Those at the Fermi level are averaged over about 0.1 eV, so beside a steep edge they take in its tail.", "The rest of the states lies in shells that aren't named, such as most elements' outer s, or in no orbital, as between the atoms. Most metals' empty p shells aren't projected on, so their neighbours' counts and shares take in part of that weight.", "These states are calculated without spin–orbit coupling, which would split Hf 5d and Pt 5d.", "The remaining notes are on the crystal's structure and ground state.", "r²SCAN puts the magnetic metals Cr, Fe and Co too low in energy beside many of their compounds, so one that has been made can seem unstable, most of all where that element is among its competing phases."], "structure": {"cell": {"a": 3.372, "b": 13.681, "c": 7.443}, "sites": [["Hf", "2a", 0, 0, 0], ["Hf", "2b", 0.5, 0, 0.3557], ["Hf", "4d", 0, 0.192, 0.3516], ["Hf", "4e", 0.5, 0.1291, 0.6954], ["Co", "2a", 0, 0, 0.6222], ["Pt", "4e", 0.5, 0.1611, 0.0581]], "relaxed_in": "r²SCAN", "starting_structure": "a calculated one from the Alexandria database"}, "values": {"filled_shells": {"Hf 5d": {"electrons_per_atom": 3.0, "centre_eV": -2.17, "lower_mark_eV": -4.8, "upper_mark_eV": -0.3}, "Co 3d": {"electrons_per_atom": 7.9, "centre_eV": -2.42, "lower_mark_eV": -3.2, "upper_mark_eV": -1.2}, "Pt 5d": {"electrons_per_atom": 8.8, "centre_eV": -4.11, "lower_mark_eV": -5.0, "upper_mark_eV": -2.5}}, "states_at_the_fermi_level_per_eV_per_atom": 0.86, "mean_states_per_eV_per_atom_in_ranges_from_the_fermi_level": {"−1.5 to 0 eV": 0.83, "−0.3 to 0 eV": 0.93, "0 to 0.3 eV": 0.87, "0 to 1.5 eV": 0.89}, "shares_at_the_fermi_level_percent": {"Hf 5d": 70, "Co 3d": 6, "Pt 5d": 5, "the rest": 18}, "states_at_the_fermi_level_per_eV_per_atom_of_its_element": {"Hf 5d": 0.91, "Co 3d": 0.44, "Pt 5d": 0.21}}, "ground_state": {"method": "r²SCAN", "program": "our DFT code", "energy_above_hull_meV_per_atom": 90, "magnetic_order": "none"}, "notes_on_the_results": {"notes": ["Within 1.5 eV of the Fermi level the density of states, per eV and atom and averaged over about 0.1 eV, is highest (1.06) at −0.60 eV. Within 1.5 eV of the Fermi level it is lowest (0.44) at −1.25 eV."]}, "run_times": {"this_property": ["Our DFT code, r²SCAN single point with density of states (9 atoms, 396 k-points, 1,900-point k-mesh for the density of states): 3.6 min on 16 vCPUs (Intel Xeon)."]}}